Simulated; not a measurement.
{"formula": "BaAg2O4", "space_group": "I4_1/a", "property": "dielectric response", "method": {"name": "r²SCAN perturbation theory, at 0 K", "program": "dft", "known_error": "In our tests against measurements, in r²SCAN, electronic permittivities over 5, in transition metals' compounds, were typically 16% too high (12 crystals), and static ones under 20 in those compounds were 13% off (10, mostly measured at room temperature)."}, "notes": ["In our tests on crystals that have gaps under 1.5 eV and no Pb or Bi, the electronic permittivity was up to 40% off.", "The indices and the reflectance, at normal incidence, hold well below the gap and above the vibrations, and the polarisability is by Clausius and Mossotti's relation. A single permittivity is a mean over directions, and the single index and the reflectance follow from the mean electronic permittivity. The principal indices are listed lowest first, and the birefringence is their spread.", "Tensors have x along a and y in the plane of a and b, and a Born tensor is that of the atom at its site's listed position, with a row for each direction of the field.", "The listed frequencies are harmonic, at Γ and transverse, with each degenerate set given once. Stability away from Γ wasn't calculated.", "The remaining notes are on the crystal's structure and ground state.", "In our tests on oxides and fluorides of Cu or Ag that is beyond divalent, the gap in r²SCAN was typically 45 to 65% narrower than HSE06's, which may itself be too wide."], "caution": "Some of these results are doubtful; see the notes after them.", "values": {"static_permittivity": 11.3, "electronic_permittivity": 7.0, "ionic_permittivity": 4.31, "refractive_index": 2.64, "principal_refractive_indices": [2.44, 2.44, 3.013], "birefringence": 0.572, "reflectance_below_the_gap": 0.204, "electronic_polarisability_Å3_per_formula_unit": 16.8, "static_permittivity_tensor": [[10.2, 0, 0], [0, 10.2, 0], [0, 0, 13.5]], "electronic_permittivity_tensor": [[5.96, 0, 0], [0, 5.96, 0], [0, 0, 9.08]], "born_charges_e": [{"site": "Ag", "mean": 2.04, "tensor": [[2.65, 0.73, -0.47], [0.82, 0.79, 0.87], [0.79, 0.37, 2.69]]}, {"site": "Ba", "mean": 2.83, "tensor": [[2.9, -0.06, 0], [0.06, 2.9, 0], [0, 0, 2.68]]}, {"site": "O", "mean": -1.73, "tensor": [[-1.43, 0.41, 0.58], [0.34, -1.74, -0.54], [0.56, -0.7, -2.01]]}], "infrared_active_frequencies_cm-1": [102, 109, 135, 140, 156, 217, 289, 313, 510, 533, 582, 587], "permittivity_that_each_adds": [0.66, 1.59, 0.09, 0.01, 0.01, 0.17, 0.33, 0.14, 0.32, 0.02, 0.57, 0.41], "other_optical_frequencies_cm-1": [108, 119, 122, 139, 186, 223, 251, 283, 321, 404, 413, 458, 498, 533, 548, 569, 594], "highest_polar_longitudinal_frequency_cm-1": 636}, "structure": {"origin_choice": 2, "cell": {"a": 6.41, "c": 10.29}, "sites": [["Ag", "8c", 0, 0, 0], ["Ba", "4b", 0, 0.25, 0.625], ["O", "16f", 0.1413, 0.0159, 0.8267]], "relaxed_in": "r²SCAN", "starting_structure": "a calculated one from the Open Quantum Materials Database"}, "ground_state": {"method": "r²SCAN", "program": "dft", "energy_above_hull_meV_per_atom": 0, "magnetic_order": "none"}, "notes_on_the_results": {"notes": ["The k-mesh may be coarse for the vibrations. It wasn't refined further, since a small error in their forces would change the static permittivity by under 4%.", "The least direct gap is only 1.38 eV in r²SCAN, whose gaps are usually too narrow, so the electronic permittivity and the figures that grow with it may be too large. In our tests r²SCAN's ε∞ was 7% above measurement in GaAs, but 29% in Cu₂O, whose band edge has d states.", "Of the 4.31 that the ions add to the mean permittivity, 1.59 comes from the vibration at 109 cm⁻¹ (kinetic energy 62% Ba and 34% Ag), 0.66 from that at 102 cm⁻¹ (52% Ag and 41% Ba) and 0.57 from that at 582 cm⁻¹ (83% O and 17% Ag). The polar vibrations' mean frequency, weighted by what each adds and taken over inverse squares, is 141 cm⁻¹.", "The lowest optical vibration's kinetic energy is 52% Ag and 41% Ba, and the highest one's 88% O and 12% Ag.", "The structure's symmetry forbids piezoelectricity."]}, "run_times": {"this_property": ["r²SCAN DFPT Γ-point phonons, permittivity and Born charges with their ground state (14 atoms, 5×5×5 k-mesh, further k-points of its own for the field's response): 41 s on 16 vCPUs (AMD EPYC)."]}}